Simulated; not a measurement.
{"formula": "VCr2AlB4", "space_group": "Pmmm", "property": "surface energy and work function", "of": {"face": "(0 0 1)", "terminations": ["Al, with Cr at 1.61 Å beneath it as cut", "Cr, with B at 0.64 Å beneath it as cut"]}, "method": {"name": "r²SCAN on a slab", "program": "dft", "known_error": "In our r²SCAN tests on four faces of Fe and Ni, work functions were 0.25 to 1.0 eV too low, and Fe's mean surface energy matched measurement; other magnets' are untested."}, "notes": ["The slab was started in the crystal's magnetic order, and no other was tried at the face.", "The surface stress is rough: in our test on one face of a metal, it went from 0.8 to 1.9 N/m with the mesh and the thickness.", "The moments are sizes, for each element's outermost atoms, however deep those lie. Each is within a sphere whose radius is about 0.4 of its atom's shortest bond, so a change in that bond at the face changes the value by that alone.", "The cut breaks 45.7 Cr–Al (2.64 Å) and 11.4 Al–B (2.25 Å) bonds per nm², for the two new faces together.", "The slab's two sides differ, so its energy and stress are their means, and any pair of numbers is in the order of the terminations.", "The slab is bare and stoichiometric. A learned potential (PET-OMat) chose its cut and starting positions, from which r²SCAN relaxed it, with its middle held. A reconstruction may have been missed, and no other thickness was tried.", "The remaining notes are on the crystal's structure and ground state.", "r²SCAN can give a metal moments that are too large, or that the real one lacks, and can choose the wrong order."], "structure": {"cell": {"a": 2.944, "b": 2.972, "c": 8.084}, "sites": [["V", "1a", 0, 0, 0], ["Cr", "2s", 0.5, 0, 0.301], ["Al", "1g", 0, 0.5, 0.5], ["B", "2r", 0, 0.5, 0.2213], ["B", "2t", 0.5, 0.5, 0.108]], "relaxed_in": "r²SCAN", "starting_structure": "a calculated one, made by putting other elements into a structure from the Materials Project or the Crystallography Open Database and relaxing it with the learned potential PET-OMat", "slab": {"atoms": 32, "thickness_A": 16.2, "surface_cell": {"a": 4.18, "b": 4.18, "gamma": 90.5}}}, "values": {"mean_surface_energy_J_per_m2": 2.32, "work_function_eV": [3.64, 4.08], "mean_tensile_surface_stress_averaged_over_directions_N_per_m": -0.1, "outer_atoms_move_out_from_slab_middle_A": [{"Al": 0.01}, {"Cr": 0.01}], "moment_within_spheres_of_topmost_atoms_μB": [{"Cr": 1.42}, {"Cr": 2.5}], "their_moment_within_spheres_in_the_crystal_μB": [{"Cr": 1.2}, {"Cr": 1.2}]}, "ground_state": {"method": "r²SCAN", "program": "dft", "energy_above_hull_meV_per_atom": 0, "magnetic_order": "antiferromagnetic"}, "notes_on_the_results": {"notes": ["Another cut of this face gives 2.46 J/m²."]}, "run_times": {"this_property": ["The learned potential PET-OMat, first guess at the structure, which DFT may not use (16 atoms): 12 s on 4 vCPUs (Intel Xeon).", "The learned potential PET-OMat, screening and relaxations of candidate slabs, 3 runs (at most 96 atoms): from 34 s (1 face) to 3.0 min (12 faces) on 16 vCPUs (Intel Xeon), summing to 4.4 min.", "r²SCAN relaxation in a fixed cell, 4 runs (spin-polarised, cell with vacuum): from 70 s (32 atoms, 81 k-points, 4 steps) to 3.8 min (64 atoms, 35 k-points, 6 steps) on 16 vCPUs (Intel Xeon), summing to 9.4 min.", "r²SCAN single point, 8 runs (spin-polarised): from 31 s (16 atoms, 1,610 k-points) to 5.9 min (64 atoms, 70 k-points, cell with vacuum) on 16 vCPUs, summing to 17 min.", "Together these used 8.3 vCPU-hours.", "These runs were for 4 cuts of its faces together."]}}